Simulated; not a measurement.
{"formula": "C13H17NO2S", "space_group": "P-1", "property": "Bader charges", "method": {"name": "r²SCAN+rVV10, with Bader's analysis of the density", "program": "our DFT code", "known_error": "In our tests on over 100 crystals, our DFT code's and VASP's mean charges of an element differed by 0.01 e in the median, and by about 0.3 e at most, in perchlorates, where our DFT code's match a calculation with all the electrons."}, "notes": ["Sites are numbered by element in the order of the structure's list, and are given only where an element's atoms differ by 0.05 e or more.", "A Bader charge is not an oxidation state: in a salt it's usually smaller, and in an alloy it also counts how the atoms share the space.", "Our own script averages the atoms' charges, and gives any maximum of the density on a bond between two like atoms of a non-metal or metalloid to those atoms.", "The remaining notes are on the crystal's structure and ground state.", "In a crystal of molecules, the gap in r²SCAN+rVV10 was typically 35 to 45% narrower than by G₀W₀ in our tests."], "values": {"mean_charges_e": {"C": 0.21, "H": 0.04, "O": -1.17, "N": -1.33, "S": 0.2}, "charges_of_unlike_sites_e": {"C1": -0.04, "C2": -0.04, "C3": -0.03, "C4": -0.01, "C5": -0.03, "C6": 1.45, "C7": -0.04, "C8": -0.04, "C9": 1.23, "C10": 0.42, "C11": -0.01, "C12": -0.09, "C13": -0.01, "H1": 0.05, "H2": 0.05, "H3": 0.06, "H4": 0.0, "H5": 0.04, "H6": 0.06, "H7": 0.07, "H8": 0.04, "H9": 0.01, "H10": 0.07, "H11": 0.04, "H12": 0.02, "H13": 0.03, "H14": 0.08, "H15": 0.03, "H16": 0.02, "H17": 0.07, "O1": -1.21, "O2": -1.14}, "mean_basin_volumes_Å3": {"C": 9.4, "H": 6.7, "O": 15.8, "N": 14.2, "S": 23.4}}, "structure": {"cell": {"a": 7.101, "b": 8.842, "c": 10.703, "alpha": 100.85, "beta": 100.81, "gamma": 107.01}, "sites": [["C", "2i", 0.2006, 0.4291, 0.2177], ["C", "2i", 0.2028, 0.5776, 0.2898], ["C", "2i", 0.2224, 0.2493, 0.0128], ["C", "2i", 0.2289, 0.4109, 0.0907], ["C", "2i", 0.2313, 0.7126, 0.2361], ["C", "2i", 0.2398, 0.8745, 0.3125], ["C", "2i", 0.2592, 0.5468, 0.038], ["C", "2i", 0.259, 0.695, 0.1091], ["C", "2i", 0.2563, 0.0136, 0.5242], ["C", "2i", 0.258, 0.8655, 0.6869], ["C", "2i", 0.2579, 0.8969, 0.8298], ["C", "2i", 0.2765, 0.3227, 0.6501], ["C", "2i", 0.2832, 0.491, 0.6348], ["H", "2i", 0.0671, 0.1774, 0.953], ["H", "2i", 0.1197, 0.769, 0.6242], ["H", "2i", 0.1414, 0.2625, 0.68], ["H", "2i", 0.1447, 0.4846, 0.5659], ["H", "2i", 0.1269, 0.9313, 0.8454], ["H", "2i", 0.1803, 0.3255, 0.2607], ["H", "2i", 0.1869, 0.5928, 0.3895], ["H", "2i", 0.2687, 0.1768, 0.077], ["H", "2i", 0.2478, 0.7848, 0.8608], ["H", "2i", 0.2821, 0.8004, 0.0685], ["H", "2i", 0.2821, 0.5346, 0.9396], ["H", "2i", 0.2946, 0.5693, 0.7297], ["H", "2i", 0.3193, 0.2644, 0.9448], ["H", "2i", 0.3907, 0.8362, 0.6683], ["H", "2i", 0.4143, 0.5501, 0.6003], ["H", "2i", 0.3976, 0.9935, 0.8906], ["H", "2i", 0.4114, 0.3289, 0.7215], ["O", "2i", 0.2447, 0.9891, 0.2614], ["O", "2i", 0.2645, 0.0165, 0.6492], ["N", "2i", 0.2434, 0.8807, 0.4424], ["S", "2i", 0.2667, 0.2007, 0.49]], "relaxed_in": "r²SCAN+rVV10", "starting_structure": "a measured one from the Crystallography Open Database"}, "ground_state": {"method": "r²SCAN+rVV10", "program": "our DFT code", "energy_above_hull_meV_per_atom": 155, "magnetic_order": "none"}, "run_times": {"this_property": ["Our DFT code, r²SCAN+rVV10 single point with Bader charges (68 atoms, 72 k-points): 42 s on 16 vCPUs (AMD EPYC)."]}}